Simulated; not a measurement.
{"formula": "PdP2O6", "space_group": "C2/c", "property": "band gap", "method": {"name": "HSE06, without phonons or spin–orbit coupling, but for the values that name the coupling", "program": "dft", "known_error": "We have no test on such crystals, and in our tests on nine compounds of Pd, Pt or Ir without moments, none an oxide, fluoride or chloride, HSE06 missed the measured gap by 0.3 eV on average, either way."}, "notes": ["If this gap lies between the filled and the empty d levels of Pd, excitations within that shell can absorb light far below it.", "HSE06's band edges were sought on its k-mesh, at points where the ground state's bands lie at or near their edges, and where its own levels pointed to a narrower gap. So a place that symmetry doesn't fix is usually taken from those bands, and is only rough.", "Coordinates of k are in the reciprocal axes of the conventional cell."], "structure": {"cell": {"a": 8.902, "b": 12.071, "c": 4.596, "beta": 96.81}, "sites": [["Pd", "4e", 0, 0.2265, 0.25], ["P", "8f", 0.2315, 0.4235, 0.4433], ["O", "8f", 0.1053, 0.107, 0.4964], ["O", "8f", 0.1127, 0.3419, 0.5023], ["O", "8f", 0.1995, 0.4648, 0.1139]], "relaxed_in": "r²SCAN", "starting_structure": "a calculated one from the Alexandria database"}, "values": {"band_gap_eV": 3.9, "gap_type": "indirect", "valence_top_at": "zone-boundary point k = (0.5, 0.5, −0.5)", "conduction_bottom_at": "Γ", "least_direct_gap_eV": 3.98, "least_direct_gap_at": "near k = (0.14, 0.17, −0.11)", "band_gap_with_spin_orbit_eV": 3.86}, "ground_state": {"method": "r²SCAN", "program": "dft", "energy_above_hull_meV_per_atom": 29, "band_gap_eV": 2.12, "magnetic_order": "none"}, "notes_on_the_results": {"notes": ["The gap with spin–orbit coupling is HSE06's, less the 0.04 eV that the coupling takes from the gap in r²SCAN on this structure.", "The remaining notes are on the crystal's structure and ground state.", "The crystal lies 29 meV per atom above another structure of this formula, a measured one (COD 1530535) in space group Pmna."]}, "run_times": {"this_property": ["HSE06 single point with band energies (18 atoms, 45 k-points, bands at 6 k-points): 21 s on 16 vCPUs (AMD EPYC).", "r²SCAN+SOC single point with band energies (18 atoms, 45 k-points, with a search for the band edges over many further k-points): 13 s on 16 vCPUs (AMD EPYC).", "Together these used 9.1 vCPU-minutes.", "Of these, the runs added for a study of the band edges with spin–orbit coupling (methods run: r²SCAN+SOC) used 3.5 vCPU-minutes.", "A calculation may also rest on runs that weren't added for it."]}}